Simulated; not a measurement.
{"formula": "YHfCu4", "space_group": "P4/mmm", "property": "electric field gradients and quadrupole couplings", "method": {"name": "r²SCAN", "program": "dft", "known_error": "In our tests on 74 crystals, 83 quadrupole couplings of various elements lay typically 10% from the measured ones, and within 25% four times in five, though small ones can be far off."}, "notes": ["The gradients are for atoms at rest. Vzz is the tensor's principal value of largest size. A coupling is the size of eQVzz/h, for the isotope's tabulated quadrupole moment Q (Stone, IAEA, INDC(NDS)-0833, 2021). A site's number counts its element's sites in the structure's order.", "Spin–orbit coupling is left out, which can move the gradients at and beside Hf. In our tests it moved some heavy elements' by next to nothing, and Bi's in Bi₂Se₃ by over half."], "caution": "Some of these results are doubtful; see the notes after them.", "values": {"sites": {"Y": {"Vzz_1e21_V_per_m2": -0.56, "asymmetry": 0.0}, "Hf": {"Vzz_1e21_V_per_m2": 4.95, "asymmetry": 0.0, "isotope": "177Hf", "quadrupole_coupling_size_MHz": 404, "highest_NQR_line_MHz": 86.5}, "Cu1": {"Vzz_1e21_V_per_m2": 0.36, "asymmetry": 0.0, "Vzz_axis": "along c (along its bonds to Cu and Y)", "isotope": "63Cu", "quadrupole_coupling_size_MHz": 1.93, "highest_NQR_line_MHz": 0.963}, "Cu2": {"Vzz_1e21_V_per_m2": 1.8, "asymmetry": 0.0, "Vzz_axis": "along c (towards a neighbouring Hf)", "isotope": "63Cu", "quadrupole_coupling_size_MHz": 9.55, "highest_NQR_line_MHz": 4.78}}}, "structure": {"cell": {"a": 3.351, "c": 8.598}, "sites": [["Y", "1a", 0, 0, 0], ["Hf", "1d", 0.5, 0.5, 0.5], ["Cu", "2g", 0, 0, 0.336], ["Cu", "2h", 0.5, 0.5, 0.1949]], "relaxed_in": "r²SCAN", "starting_structure": "a calculated one from the Open Quantum Materials Database"}, "ground_state": {"method": "r²SCAN", "program": "dft", "energy_above_hull_meV_per_atom": 85, "magnetic_order": "none"}, "notes_on_the_results": {"notes": ["By Löwdin's projections, Cu1's d orbitals hold 9.67 electrons, and dxy + dx²−y² − (dxz + dyz)/2 − dz² is 0.00, with z along the axis of Vzz; Cu2's d orbitals hold 9.70 electrons, and dxy + dx²−y² − (dxz + dyz)/2 − dz² is +0.05, with z along the axis of Vzz. These counts move charge from anions to cations, so they compare only between sites with like neighbours, and to about 0.03 electron. A positive imbalance makes Vzz more positive, but uneven p orbitals, which aren't counted, often outweigh it.", "At Y and Hf, a coarser mesh of k-points may change the gradient by up to a quarter, or by 0.04 × 10²¹ V/m² where it is small."]}, "run_times": {"this_property": ["r²SCAN single point with electric field gradients (6 atoms, 4,046 k-points): 22 s on 16 vCPUs (Intel Xeon).", "r²SCAN single point with electric field gradients (6 atoms, 1,960 k-points): 25 s on 4 vCPUs (Intel Xeon).", "r²SCAN single point (6 atoms, 968 k-points): 40 s on 4 vCPUs (Intel Xeon).", "Together these used 10 vCPU-minutes."]}}